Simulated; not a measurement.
{"formula": "Pd5Cu5Au2", "space_group": "C2/m", "property": "electric field gradients and quadrupole couplings", "method": {"name": "r²SCAN", "program": "our DFT code", "known_error": "These runs use's own PAW data, which differ from the ground state's."}, "notes": ["The gradients are for atoms at rest. Vzz is the tensor's principal value of largest size. A coupling is the size of eQVzz/h, for the isotope's tabulated quadrupole moment Q (Stone, IAEA, INDC(NDS)-0833, 2021). A site's number counts its element's sites in the structure's order.", "Spin–orbit coupling is left out, which can move the gradients at and beside Au. In our tests it moved some heavy elements' by next to nothing, and Bi's in Bi₂Se₃ by over half."], "caution": "Some of these results are doubtful; see the notes after them.", "structure": {"cell": {"a": 11.741, "b": 3.678, "c": 8.706, "beta": 116.52}, "sites": [["Pd", "2a", 0, 0, 0], ["Pd", "4i", 0.163, 0, 0.4964], ["Pd", "4i", 0.2441, 0, 0.2417], ["Cu", "2d", 0, 0.5, 0.5], ["Cu", "4i", 0.3328, 0, 0.9987], ["Cu", "4i", 0.4145, 0, 0.7514], ["Au", "4i", 0.0824, 0, 0.7541]], "relaxed_in": "r²SCAN", "starting_structure": "a calculated one from the Alexandria database"}, "values": {"sites": {"Pd1": {"Vzz_1e21_V_per_m2": 3.07, "asymmetry": 0.36, "isotope": "105Pd", "quadrupole_coupling_size_MHz": 49.0, "highest_NQR_line_MHz": 14.3}, "Pd2": {"Vzz_1e21_V_per_m2": -0.55, "asymmetry": 0.12, "isotope": "105Pd", "quadrupole_coupling_size_MHz": 8.75, "highest_NQR_line_MHz": 2.62}, "Pd3": {"Vzz_1e21_V_per_m2": null}, "Cu1": {"Vzz_1e21_V_per_m2": 1.22, "asymmetry": 0.78, "isotope": "63Cu", "quadrupole_coupling_size_MHz": 6.51, "highest_NQR_line_MHz": 3.57}, "Cu2": {"Vzz_1e21_V_per_m2": 1.12, "asymmetry": 0.09, "isotope": "63Cu", "quadrupole_coupling_size_MHz": 5.95, "highest_NQR_line_MHz": 2.98}, "Cu3": {"Vzz_1e21_V_per_m2": -1.43, "asymmetry": 0.59, "isotope": "63Cu", "quadrupole_coupling_size_MHz": 7.6, "highest_NQR_line_MHz": 4.02}, "Au": {"Vzz_1e21_V_per_m2": -6.9, "asymmetry": 0.91, "Vzz_axis": "at 76° to its shortest bond (to Cu)", "isotope": "197Au", "quadrupole_coupling_size_MHz": 91.3, "highest_NQR_line_MHz": 51.6}}}, "ground_state": {"method": "r²SCAN", "program": "our DFT code", "energy_above_hull_meV_per_atom": 33, "magnetic_order": "none"}, "notes_on_the_results": {"notes": ["In 10²¹ V/m², Vzz comes out as +0.18 (asymmetry 0.59) at Pd3. That isn't given as a value, since it changes much with the k-points.", "By Löwdin's projections in our DFT code, Au's d orbitals hold 9.74 electrons, and dxy + dx²−y² − (dxz + dyz)/2 − dz² is +0.01, with z along the axis of Vzz. These counts move charge from anions to cations, so they compare only between sites with like neighbours, and to about 0.03 electron. A positive imbalance makes Vzz more positive, but uneven p orbitals, which aren't counted, often outweigh it.", "The gradient at Pd1 and Pd2 is what is left of large parts that cancel. In our repeats of gradients over 0.3 × 10²¹ V/m² that passed our other checks, our DFT code's and VASP's sizes differed by over a quarter at 3 of 36 sites of Pd.", "The gradient at Au is less sure than the known error says. Those of linear gold(I) were 11 to 38% too small, and those of square-planar gold(III) up to 1.9 mm/s off, most of all where the measured one is near zero.", "At Pd1, Pd2, Cu1, Cu2 and Cu3, a coarser mesh of k-points may change the gradient by up to a quarter, or by 0.04 × 10²¹ V/m² where it is small.", "Where the asymmetry is near 1, Vzz's sign and axis say little."]}, "run_times": {"this_property": ["Our DFT code, r²SCAN single point with electric field gradients (12 atoms, 1,152 k-points): 26 s on 16 vCPUs (Intel Xeon).", "Our DFT code, r²SCAN single point with electric field gradients on a coarser k-mesh as a check (12 atoms, 525 k-points): 41 s on 4 vCPUs (Intel Xeon).", "Our DFT code, r²SCAN single point (12 atoms, 525 k-points): 34 s on 16 vCPUs (AMD EPYC).", "Together these used 19 vCPU-minutes."]}}